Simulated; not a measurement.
{"material": "amorphous SiO₂/largely crystalline HfO₂ with an oxide layer of 50% Sc and 50% Sr", "family": "dipole layers between amorphous silica and largely crystalline hafnia", "design": {"dopant": "Sr", "codopant": "Sc", "share": 50}, "added_cations_1e14_per_cm2": {"Sc": 3.63, "Sr": 3.63}, "method": "Learned potentials made this structure. NEP89 quenched the two films, and PET-MAD relaxed them, and then, with every mass set to 25 u, melted the middle of the stack at 5000 K, held it at 3200 K for 4.5 ps, cooled it to 1400 K in 9 ps and then to 100 K, and relaxed it. r²SCAN at 500 eV (PAW, Γ point, dipole correction) then relaxed it for up to 12 steps, towards 0.12 eV/Å. Atoms tagged 0 stayed where the potentials put them, and those tagged 2 moved as one body. The undoped stacks' and crystalline oxides' values were calculated beforehand in the DFT code, with the same PAW files. A threshold shift is the vacuum step of a blank, which is the same stack with a layer of HfO₂, less this stack's.", "check_against_measurements": "This method missed its check: for six elements, differences between mean shifts were 0.32 V off, where 0.25 was allowed and predicting no change gives 0.44. That supports a large change's direction, and not its size. The other quantities are unchecked. Measured with Sc alone, in other stacks: −0.05 V for a whole film of its oxide, with fixed charge taken out (Adachi et al., ECS Transactions 11(4), 157, 2007). Measured with Sr alone, in other stacks: the most negative of five caps of unknown dose (Kirsch et al., Applied Physics Letters, 2008), whose shifts were 0.25 to 0.6 V in size (Sivasubramani et al., VLSI Symposium 2007).", "limits": "There is no silicon channel, gate metal or fixed charge, and the layer was put at the interface by hand. The potentials have no explicit long-range electrostatics. PET-MAD's energies favour large dipoles more than r²SCAN's do, so it probably exaggerates differences between layers. The slab's free faces can set its gap. The melt's height is fixed by an assumed volume for each oxide, which the added thickness mostly repeats.", "note": "This is one small glass. Its step scatters from glass to glass by 0.6 to 1.2 V, depending on the layer, so only the mean of many is a prediction. A state's shares are as the DFT code divides it among the atoms, and another division would give other shares.", "zero_of_the_shifts": "The blank only adds HfO₂ to HfO₂, which should shift nothing, yet its vacuum step lies 0.26 ± 0.05 V from that of the stack with no layer, for an unknown cause. So the zero of these shifts is unsure by about that much, and those from the blank were mostly more negative than the measured ones.", "threshold_shift_of_all_cells_V": {"mean": -0.715, "standard_error": 0.079, "cells": 128, "mean_from_the_stack_with_no_layer": -0.45}, "r2SCAN": {"vacuum_step_hafnia_less_silica_eV": 0.825, "slab_gap_eV": 3.063, "highest_filled_state_shares": {"O": 0.95, "Si": 0.0, "Hf": 0.04, "Sr": 0.0, "Sc": 0.0}, "lowest_empty_state_shares": {"O": 0.61, "Si": 0.34, "Hf": 0.0, "Sr": 0.05, "Sc": 0.0}, "threshold_shift_V": -1.791, "largest_force_left_eV_per_angstrom": 0.118, "dopants": {"Sc": {"effective_coordination_number": 5.41, "oxygen_bond_angstrom": 2.104, "share_of_its_oxygens_on_Si": 0.48, "share_of_its_oxygens_on_Hf": 0.62}, "Sr": {"effective_coordination_number": 4.21, "oxygen_bond_angstrom": 2.493, "share_of_its_oxygens_on_Si": 0.62, "share_of_its_oxygens_on_Hf": 0.38}}, "Si_O_Si_bridges": 39, "oxygens_on_one_Si": 18, "O_O_bonds": 0}, "HSE06_on_that_structure": {"vacuum_step_hafnia_less_silica_eV": 0.804, "slab_gap_eV": 3.996}, "structure_from_the_learned_potentials": {"cell_angstrom": [10.5, 10.5, 29.0], "elements": "O Si Si Si O O O Si O O O O O O O Si O O Si Si O O Si O O Si O O Si O Si O Si O Si O O O Si O O O O O Si Si O O O Si O O O O Si O O Si O O O O O Si O Si O Si Si Si O O O O Hf O O O Hf Hf O Hf O Hf Hf O O Hf O O O O Hf O O O O Hf Hf O O O Hf O O Hf O O O O Hf O Hf Hf O O Hf Hf Hf O O O O O O O O O Hf O O Hf Hf Hf Hf O O O O Hf O O O O O Sr Sc O Sr O Sr O O Sr O O O O Sc Sc O Sc", "tags": "000101011001010100111011011100010111100000010000100101010111101011000101121212111112222212121112122222221121222112121211212212111121221211222111111111111111111111", "positions_angstrom": [[7.743, 0.365, 5.693], [9.655, 6.299, 8.312], [7.18, 1.645, 6.568], [9.792, 7.518, 10.909], [1.966, 5.513, 5.895], [2.626, 3.928, 9.818], [10.245, 7.582, 7.527], [1.722, 9.048, 10.346], [1.837, 2.654, 13.703], [6.762, 8.245, 5.499], [7.498, 1.3, 8.146], [2.444, 1.613, 11.143], [8.402, 5.485, 7.662], [2.929, 8.972, 11.41], [0.429, 5.288, 8.234], [0.887, 2.662, 15.033], [3.124, 0.401, 6.92], [3.268, 7.054, 7.658], [3.253, 8.244, 12.858], [5.377, 6.843, 11.213], [6.438, 5.644, 11.498], [9.973, 4.476, 5.942], [6.926, 4.658, 12.706], [3.492, 9.301, 17.849], [5.882, 6.712, 7.486], [0.937, 7.583, 14.859], [8.851, 8.799, 10.716], [4.649, 6.503, 9.819], [1.796, 0.036, 7.79], [5.55, 1.588, 6.369], [4.544, 6.226, 8.244], [1.844, 7.681, 13.485], [3.195, 3.532, 8.336], [9.198, 6.43, 9.853], [9.904, 5.679, 13.177], [0.931, 7.612, 19.786], [1.401, 3.753, 16.183], [1.057, 1.199, 8.684], [6.973, 10.341, 8.695], [4.412, 6.795, 5.36], [4.245, 4.676, 7.862], [9.366, 8.758, 5.508], [4.045, 2.17, 8.445], [4.287, 7.03, 12.411], [7.913, 9.271, 6.088], [8.308, 4.665, 6.264], [7.144, 5.593, 5.461], [2.264, 9.379, 8.835], [9.605, 7.159, 12.474], [2.872, 6.86, 6.08], [5.365, 10.351, 8.337], [0.824, 7.708, 10.439], [7.734, 9.245, 7.737], [6.235, 8.207, 10.988], [6.051, 6.814, 5.874], [0.691, 10.23, 10.782], [7.751, 3.126, 6.238], [7.429, 9.233, 11.349], [0.046, 2.399, 10.781], [0.636, 1.151, 15.688], [1.916, 7.523, 16.097], [1.903, 3.441, 7.324], [0.414, 4.9, 12.253], [0.908, 4.65, 6.801], [3.928, 9.328, 13.817], [4.973, 2.47, 16.59], [0.64, 10.018, 6.819], [0.274, 8.526, 6.327], [4.538, 0.976, 7.487], [1.094, 1.243, 10.336], [1.712, 7.989, 5.69], [7.17, 0.018, 10.299], [9.027, 8.675, 17.614], [2.277, 5.748, 21.819], [7.573, 4.056, 18.332], [10.25, 2.253, 21.613], [6.165, 7.43, 19.997], [2.278, 9.249, 21.822], [4.989, 2.144, 19.533], [4.719, 5.737, 19.478], [6.176, 3.98, 19.945], [7.513, 7.509, 18.359], [1.347, 2.222, 18.276], [3.744, 9.248, 23.22], [6.408, 0.505, 22.118], [7.523, 2.256, 21.82], [4.995, 5.754, 21.635], [6.408, 7.503, 22.118], [3.704, 3.859, 19.436], [5.038, 0.502, 23.592], [8.821, 7.604, 19.883], [7.854, 4.005, 23.636], [10.057, 9.194, 19.459], [8.675, 5.779, 17.945], [6.157, 0.516, 20.003], [7.52, 9.254, 21.823], [9.911, 3.32, 14.76], [3.743, 2.247, 23.22], [9.0, 2.253, 23.2], [10.292, 7.503, 23.567], [7.852, 0.506, 23.635], [10.249, 5.752, 21.612], [3.742, 5.748, 23.217], [4.995, 9.253, 21.636], [3.671, 7.538, 19.669], [2.298, 0.472, 18.437], [2.595, 7.497, 23.636], [9.394, 0.571, 18.505], [2.596, 3.998, 23.635], [5.039, 7.499, 23.593], [1.164, 0.498, 22.1], [5.877, 4.805, 13.903], [2.213, 7.547, 18.125], [1.163, 3.998, 22.098], [0.95, 9.464, 17.85], [2.595, 0.498, 23.64], [6.084, 5.464, 15.772], [9.0, 5.752, 23.2], [2.108, 4.162, 18.133], [3.33, 5.845, 17.919], [10.294, 4.0, 23.568], [0.75, 5.692, 17.873], [10.291, 0.503, 23.568], [5.039, 4.002, 23.594], [6.845, 7.402, 15.478], [4.996, 2.255, 21.637], [8.844, 3.908, 19.878], [10.269, 8.737, 15.028], [4.91, 9.235, 19.507], [9.326, 3.122, 17.606], [2.278, 2.247, 21.822], [9.865, 10.315, 16.621], [1.163, 7.499, 22.098], [8.999, 9.252, 23.2], [10.154, 2.337, 19.402], [7.522, 5.753, 21.821], [8.384, 5.135, 13.299], [0.942, 4.082, 19.9], [7.853, 7.502, 23.634], [6.408, 4.004, 22.118], [10.248, 9.253, 21.613], [6.199, 2.499, 17.748], [0.899, 0.406, 20.019], [7.612, 4.348, 16.093], [8.178, 10.381, 15.511], [3.646, 1.162, 13.231], [8.223, 8.652, 14.568], [5.283, 1.525, 15.312], [8.29, 2.705, 10.24], [10.472, 6.168, 14.676], [5.169, 9.525, 15.941], [7.505, 9.552, 12.902], [7.125, 3.134, 12.222], [7.735, 2.23, 14.668], [3.657, 0.518, 19.846], [4.677, 4.009, 16.228], [6.129, 5.789, 17.927], [3.847, 1.766, 17.568], [1.655, 3.539, 11.538], [9.912, 4.653, 16.4], [6.193, 9.002, 17.991], [10.012, 5.76, 19.569]]}, "structure_after_r2SCAN": {"cell_angstrom": [10.5, 10.5, 29.0], "elements": "O Si Si Si O O O Si O O O O O O O Si O O Si Si O O Si O O Si O O Si O Si O Si O Si O O O Si O O O O O Si Si O O O Si O O O O Si O O Si O O O O O Si O Si O Si Si Si O O O O Hf O O O Hf Hf O Hf O Hf Hf O O Hf O O O O Hf O O O O Hf Hf O O O Hf O O Hf O O O O Hf O Hf Hf O O Hf Hf Hf O O O O O O O O O Hf O O Hf Hf Hf Hf O O O O Hf O O O O O Sr Sc O Sr O Sr O O Sr O O O O Sc Sc O Sc", "tags": "000101011001010100111011011100010111100000010000100101010111101011000101121212111112222212121112122222221121222112121211212212111121221211222111111111111111111111", "positions_angstrom": [[7.743, 0.365, 5.693], [9.655, 6.299, 8.312], [7.18, 1.645, 6.568], [9.935, 7.528, 10.895], [1.966, 5.513, 5.895], [2.673, 3.996, 9.781], [10.245, 7.582, 7.527], [1.878, 9.005, 10.363], [2.294, 2.696, 13.389], [6.762, 8.245, 5.499], [7.498, 1.3, 8.146], [2.682, 1.598, 10.944], [8.402, 5.485, 7.662], [3.23, 8.876, 11.211], [0.429, 5.288, 8.234], [1.265, 2.676, 14.654], [3.124, 0.401, 6.92], [3.268, 7.054, 7.658], [3.584, 8.243, 12.691], [5.63, 6.758, 11.078], [6.637, 5.493, 11.249], [9.973, 4.476, 5.942], [7.11, 4.545, 12.507], [4.019, 9.126, 17.493], [5.882, 6.712, 7.486], [1.331, 7.491, 14.596], [9.082, 8.874, 10.686], [4.678, 6.462, 9.811], [1.796, 0.036, 7.79], [5.55, 1.588, 6.369], [4.544, 6.226, 8.244], [2.18, 7.582, 13.202], [3.195, 3.532, 8.336], [9.253, 6.468, 9.852], [10.093, 5.575, 13.037], [1.48, 7.485, 19.396], [1.851, 3.666, 15.824], [1.057, 1.199, 8.684], [6.973, 10.341, 8.695], [4.412, 6.795, 5.36], [4.245, 4.676, 7.862], [9.366, 8.758, 5.508], [4.045, 2.17, 8.445], [4.698, 7.071, 12.363], [7.913, 9.271, 6.088], [8.308, 4.665, 6.264], [7.144, 5.593, 5.461], [2.264, 9.379, 8.835], [9.704, 7.142, 12.454], [2.872, 6.86, 6.08], [5.365, 10.351, 8.337], [0.967, 7.672, 10.435], [7.734, 9.245, 7.737], [6.543, 8.047, 10.691], [6.051, 6.814, 5.874], [0.916, 10.202, 10.89], [7.751, 3.126, 6.238], [7.585, 9.157, 11.248], [0.213, 2.321, 10.867], [0.838, 1.177, 15.176], [2.371, 7.339, 15.764], [1.903, 3.441, 7.324], [0.554, 4.983, 11.936], [0.908, 4.65, 6.801], [4.18, 9.395, 13.613], [5.492, 2.322, 16.238], [0.64, 10.018, 6.819], [0.274, 8.526, 6.327], [4.538, 0.976, 7.487], [1.255, 1.197, 10.348], [1.712, 7.989, 5.69], [7.225, -0.031, 10.279], [9.538, 8.55, 17.251], [2.863, 5.589, 21.432], [8.092, 3.893, 17.962], [10.836, 2.094, 21.225], [6.721, 7.281, 19.614], [2.864, 9.09, 21.434], [5.553, 1.958, 19.17], [5.249, 5.577, 19.136], [6.734, 3.805, 19.572], [8.038, 7.37, 17.975], [1.895, 2.05, 17.825], [4.33, 9.088, 22.832], [6.994, 0.346, 21.73], [8.11, 2.097, 21.432], [5.582, 5.595, 21.248], [6.994, 7.343, 21.73], [4.269, 3.679, 19.011], [5.625, 0.342, 23.204], [9.372, 7.442, 19.493], [8.44, 3.846, 23.249], [10.594, 9.046, 19.085], [9.189, 5.625, 17.561], [6.728, 0.359, 19.604], [8.107, 9.095, 21.435], [10.382, 3.49, 14.286], [4.33, 2.088, 22.832], [9.587, 2.094, 22.813], [10.879, 7.344, 23.179], [8.438, 0.346, 23.248], [10.835, 5.593, 21.225], [4.329, 5.589, 22.83], [5.582, 9.094, 21.249], [4.217, 7.379, 19.327], [2.85, 0.31, 18.085], [3.182, 7.338, 23.248], [9.905, 0.443, 18.172], [3.182, 3.839, 23.248], [5.625, 7.34, 23.205], [1.75, 0.339, 21.713], [6.032, 4.757, 13.65], [2.764, 7.421, 17.781], [1.75, 3.839, 21.71], [1.461, 9.367, 17.436], [3.181, 0.338, 23.253], [6.455, 5.336, 15.522], [9.587, 5.593, 22.812], [2.668, 4.014, 17.738], [3.86, 5.721, 17.559], [10.88, 3.84, 23.181], [1.267, 5.533, 17.524], [10.877, 0.343, 23.18], [5.625, 3.842, 23.206], [7.331, 7.24, 15.247], [5.583, 2.096, 21.249], [9.413, 3.764, 19.479], [10.734, 8.69, 14.74], [5.457, 9.074, 19.138], [9.825, 2.975, 17.18], [2.864, 2.087, 21.434], [10.323, 10.228, 16.281], [1.749, 7.34, 21.71], [9.586, 9.093, 22.812], [10.719, 2.195, 19.013], [8.109, 5.594, 21.433], [8.569, 5.039, 13.082], [1.52, 3.909, 19.499], [8.44, 7.343, 23.247], [6.994, 3.844, 21.731], [10.835, 9.093, 21.225], [6.74, 2.334, 17.359], [1.454, 0.263, 19.631], [7.98, 4.209, 15.735], [8.606, 10.225, 15.218], [4.162, 1.222, 12.9], [8.664, 8.462, 14.311], [5.84, 1.484, 14.896], [8.588, 2.848, 10.084], [10.785, 6.125, 14.46], [5.739, 9.503, 15.562], [7.55, 9.359, 12.818], [7.338, 3.023, 12.032], [8.326, 2.104, 14.426], [4.213, 0.355, 19.495], [5.052, 3.849, 16.005], [6.642, 5.628, 17.608], [4.427, 1.483, 17.162], [1.829, 3.531, 11.506], [10.429, 4.628, 16.131], [6.717, 8.856, 17.61], [10.542, 5.612, 19.211]]}, "run_times": ["melt and quench of 2 cells with the learned potential PET-MAD, 64 runs (162 atoms): 1,805 to 4,701 s each on 4 vCPUs (AMD EPYC, Intel Xeon).", "r²SCAN relaxation, 128 runs (162 atoms): 118 to 1,779 s each on 16 vCPUs (AMD EPYC, Intel Xeon).", "HSE06 single point, 4 runs (162 atoms): 430 to 992 s each on 16 vCPUs (AMD EPYC, Intel Xeon)."]}